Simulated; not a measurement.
{"formula": "KGdMnTe3", "space_group": "Cmcm", "property": "effective masses", "method": {"name": "r²SCAN+rVV10 without spin–orbit coupling or phonons, as the bare bands' conductivity masses, averaged over each edge's carriers at 300 K", "program": "The DFT code and BoltzTraP2 26.3.1"}, "notes": ["A carrier's mass is the harmonic mean over directions.", "The distance to the next band is the least at one k-point, among the states within 0.1 eV of the edge.", "The masses are averaged over magnetic domains.", "Spin–orbit coupling on its heavy atoms can change the masses markedly.", "The moments are held in their order, which a real crystal may have lost at 300 K. Another order, even of nearly the same energy, can halve or double a heavy mass.", "The remaining notes are on the crystal's structure and ground state.", "Without a U, the gap in r²SCAN+rVV10 of a compound with moments on an open d shell can be several times too narrow.", "With spin–orbit coupling a gap in r²SCAN+rVV10 is usually too narrow, so it needn't be nearer the real one than the gap without.", "r²SCAN+rVV10 can choose the wrong magnetic order, or give one to a crystal that really has none."], "caution": "Some of these results are doubtful; see the notes after them.", "structure": {"cell": {"a": 4.428, "b": 15.373, "c": 11.734}, "sites": [["K", "4c", 0, 0.2502, 0.25], ["Gd", "4a", 0, 0, 0], ["Mn", "4c", 0, 0.5358, 0.25], ["Te", "4c", 0, 0.9292, 0.25], ["Te", "8f", 0, 0.3659, 0.5607]], "relaxed_in": "r²SCAN+rVV10", "starting_structure": "a calculated one from the Open Quantum Materials Database"}, "values": {"electron_mass_mₑ": 4.0, "electron_masses_by_direction_mₑ": {"along c": 2.9, "along a": 3.2, "along b": 11}, "electron_density_of_states_mass_mₑ": 6.1, "effective_density_of_conduction_states_at_300_K_per_cm3": 3.8e+20, "distance_to_the_next_conduction_band_of_its_spin_eV": 0.0, "hole_mass_mₑ": 1.4, "hole_masses_by_direction_mₑ": {"along b": 0.82, "along a": 1.7, "along c": 3.8}, "hole_density_of_states_mass_mₑ": 3.3, "effective_density_of_valence_states_at_300_K_per_cm3": 1.5e+20, "distance_to_the_next_valence_band_of_its_spin_eV": 0.0}, "ground_state": {"method": "r²SCAN+rVV10", "program": "dft", "energy_above_hull_meV_per_atom": 4, "magnetic_order": "antiferromagnetic"}, "notes_on_the_results": {"notes": ["The magnetic cell is twice as large as the crystal's primitive cell. That folds the bands, so the next band can be the same one, brought from another wavevector.", "The remaining notes are on the crystal's structure and ground state.", "In its magnetic order, a distortion shifts atoms by up to 0.02 Å, which is averaged out in the structure that is given.", "The ground state's band edges weren't searched for again with spin–orbit coupling, so its gap with that may be too wide."], "on_the_method": {"known_error": "We have no test on magnets or on bands as narrow as its electrons', whose masses depend strongly on the functional, and whose real carriers often hop as small polarons."}}, "run_times": {"this_property": ["r²SCAN+rVV10 single point with band energies, 6 runs (24 atoms, 60 k-points, spin-polarised): from 2.0 min (bands at 26 k-points) to 14 min (bands at 320 k-points) on 16 vCPUs, summing to 59 min.", "BoltzTraP2, band interpolation and Boltzmann transport (24 atoms, 48 bands, 701 irreducible k-points): 21 s on 4 vCPUs (Intel Xeon).", "Together these used 16 vCPU-hours."]}}